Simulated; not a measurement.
{"formula": "CsTlSnCl4", "space_group": "I4mm", "property": "spin–orbit splittings at the band edges", "method": {"name": "r²SCAN with spin–orbit coupling", "program": "dft", "known_error": "In our tests on 11 semiconductors with no atom heavier than tellurium, r²SCAN's split-off energies were typically 5% under the measured ones (in Carrier and Wei, arXiv:cond-mat/0403409), while its gaps are usually too narrow, and its spin splittings have had only one test against measurement (Sakano et al., arXiv:1205.3005)."}, "notes": ["The bands, and so the gap, were made self-consistent with spin–orbit coupling, with no atom moved.", "Coordinates of k are in the reciprocal axes of the conventional cell.", "The remaining notes are on the crystal's structure and ground state.", "Without spin–orbit coupling, the gap in r²SCAN+rVV10 of a halide of Tl or Pb is typically about 10% too narrow.", "With spin–orbit coupling a gap in r²SCAN+rVV10 is usually too narrow, so it needn't be nearer the real one than the gap without."], "structure": {"cell": {"a": 5.461, "c": 16.544}, "sites": [["Cs", "2a", 0, 0, 0], ["Tl", "2a", 0, 0, 0.2797], ["Sn", "2a", 0, 0, 0.6415], ["Cl", "2a", 0, 0, 0.455], ["Cl", "2a", 0, 0, 0.7991], ["Cl", "4b", 0, 0.5, 0.148]], "relaxed_in": "r²SCAN+rVV10", "starting_structure": "a calculated one from the Alexandria database"}, "values": {"r²SCAN_gap_without_the_coupling_eV": 1.86, "r²SCAN_gap_with_the_coupling_eV": 1.67, "valence_top_at": "near k = (0.5, 0.49, 0.49)", "conduction_bottom_at": "near k = (0.49, 0.49, 0.46)", "valence_spin_splitting_meV": 4, "conduction_spin_splitting_meV": 26, "conduction_spin_splitting_coefficient_α_eV_Å": 0.79}, "ground_state": {"method": "r²SCAN+rVV10", "program": "dft", "energy_above_hull_meV_per_atom": 78, "magnetic_order": "none"}, "notes_on_the_results": {"notes": ["Without the coupling, neither edge is a threefold level that lies clear of the other bands, so no split-off energy is given.", "Spins at the valence edge: the band's two branches lie 3.9 meV apart. The edge lies 0.188 Å⁻¹ from the zone-boundary point k = (0.5, 0.5, 0), where time reversal makes them meet, and 5.3 meV higher than the band there. That is more than the splitting, so the edge has been moved by something else, and no linear coefficient describes it. Close to that point the band's branches part by 2αk, with α of 0.35 eV Å along [1 1 0], 0.30 along [1 −1 0], and next to nothing at right angles to both, which doesn't count as the edge's.", "Spins at the conduction edge: the band's two branches lie 26 meV apart. The edge lies 0.175 Å⁻¹ from the zone-boundary point k = (0.5, 0.5, 0), where time reversal makes them meet, and 9.4 meV lower than the band there. Near that point they part by 2αk, with a linear coefficient α of 0.79 eV Å along [1 1 0], 0.70 along [1 −1 0], and next to nothing at right angles to both. The edge's offset is partly in a direction with less splitting, and parts the levels only as 0.017 Å⁻¹ would at the largest α. The two branches carry next to no spin. What they have is about 6% of a full spin, and its share on one axis, 92%, doesn't count."]}, "run_times": {"this_property": ["r²SCAN single point, 2 runs (7 atoms): 9 s (36 k-points) and 12 s (147 k-points) on 4 vCPUs (Intel Xeon).", "r²SCAN single point with band energies, 6 runs (7 atoms, 36 k-points): from 9 s (bands at 7 k-points) to 21 s (bands at 50 k-points) on 4 vCPUs (Intel Xeon), summing to 75 s.", "r²SCAN+SOC single point with band energies (7 atoms, 36 k-points, with a search for the band edges over many further k-points): 21 s on 16 vCPUs (Intel Xeon).", "Together these used 12 vCPU-minutes."]}}